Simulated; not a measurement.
{"about": "The threshold displacement energy is the least kinetic energy that one atom of a crystal has to be given for a defect to be left behind. It decides which ions and electrons damage the crystal in plasma etching, ion implantation and electron microscopy, and it depends strongly on the direction of the kick.", "case": "Te, bonded to 6 Sb, in Sb2Te3 (tetradymite structure), kicked in one direction (random direction 1, along [0.07 −1 0.93 0.13], 47° from pointing at a bonded neighbour)", "series": ["Displacing Te, bonded to 6 Sb, in Sb2Te3 (tetradymite structure), as the kick's direction (indexed in hexagonal axes) changes", "Displacing an atom X, bonded to 6 A, in crystals A2X3 of the tetradymite structure, with the kick's direction fixed (random direction 1, along [0.07 −1 0.93 0.13], 47° from pointing at a bonded neighbour), as the crystal changes"], "method": "Born–Oppenheimer molecular dynamics in r²SCAN, in VASP (plane waves to 300 eV, the PAW files Sb, Te, one mean-value k-point, no spin, and Gaussian smearing of 0.1 eV), in a cell of 140 atoms at the lattice constants of r²SCAN+rVV10. One atom of the relaxed crystal is given the kick, and our own velocity Verlet integrator moves the atoms on VASP's forces. Friction on the half of the atoms that lie farthest from the kick stands in for the rest of the crystal. A trajectory ends once every atom is back on a site of its own element, though not necessarily its first one, or once the damage has stopped changing. What is left is then relaxed, and counts as damage if an atom is still out of place and the cell lies over 0.5 eV above the perfect one. The kick is raised in strides of 20%, or more while no atom gets far, and the first stride that leaves damage is halved. Where an atom first went over 1.8 bonds and came back, at under two thirds of the threshold, the kicks 9.5% on either side are tried too. In this direction the damage was watched three times as long as in others, since that of one kick had healed, or seemed to change, after the usual time. This is the bulk crystal, in which the next layer stops an atom that would leave a monolayer.", "limits": "The nuclei are classical and start at rest, with no thermal or zero-point motion, which would blur the threshold. The electrons stay in their lowest state without spin, so excited states and doping play no part. The cell as a whole is neutral, though a vacancy and an interstitial in it can take opposite charges. Damage counts as lasting if it's still there at the end, however small the barrier to its healing, so much of it may not survive at room temperature. A stronger kick doesn't always leave more damage, and a narrow window of damage can be missed between the kicks that were tried, or below them.", "tests_of_the_method": "The cell's size, the friction and the rules for ending a trajectory were tested without DFT, on 180 thresholds in eight classical models of Si, diamond, SiC, GaN, CdTe, quartz and MgO, against longer runs in cells of about 4,000 atoms with no friction, and with the damage relaxed in both. Of the thresholds for any damage, 60% were the same and 86% within 20%, but 8% differed by over a factor of 1.5, and those for a vacancy and an interstitial did about as well. In the same models a search in steps of 9.5% found a lower window of damage in a tenth of the cases, a median 30% lower. The PAW files' errors at short range are from two free atoms' energy in r²SCAN, in VASP at 400 eV, less that with all electrons, in PySCF. Of 24 relaxed vacancy–interstitial pairs that were drawn at random (in Al2O3, AlN, GaAs, Ge, MgO, Si3N4, SiC, SiGe, SiO2), and run for 0.5 ps at about 250 K, 24 lasted. ", "lab_check": "In crystals of this sort these thresholds haven't been checked against measurements. In oxides, the same method's least thresholds for O came out 60% and 72% under two measured ones.", "crystal_in_r²SCAN": {"name": "Sb2Te3 (tetradymite structure)", "axes_in_which_directions_are_indexed_Å": {"a": [4.286, 0.0, 0.0], "b": [-2.143, 3.712, 0.0], "c": [0.0, 0.0, 31.085]}, "volume_per_atom_Å³": 32.96, "masses_Da": {"Sb": 121.76, "Te": 127.6}, "shortest_distance_between_the_supercell's_images_Å": 17.2, "the_struck_atom's_bonds_Å": {"Sb": [3.16, 3.16, 3.17, 3.17, 3.17, 3.18]}, "note": "The cell, and so its axes and volume, are r²SCAN+rVV10's.", "the_struck_atom's_Bader_charge": -0.49, "mean_Bader_charges": {"Sb": 0.59, "Te": -0.39}}, "direction": {"name": "random direction 1, along [0.07 −1 0.93 0.13], 47° from pointing at a bonded neighbour", "unit_vector": [0.054, -0.862, 0.504], "atoms_near_its_line": [{"element": "Sb", "ahead_Å": 1.13, "aside_Å": 2.96}, {"element": "Sb", "ahead_Å": 1.94, "aside_Å": 2.5}, {"element": "Sb", "ahead_Å": 2.17, "aside_Å": 2.29}, {"element": "Te", "ahead_Å": 3.08, "aside_Å": 2.98}, {"element": "Te", "ahead_Å": 3.31, "aside_Å": 2.72}, {"element": "Te", "ahead_Å": 3.98, "aside_Å": 1.93}]}, "threshold_displacement_energy_in_r²SCAN": {"for_any_lasting_damage": {"eV": 13.7, "between_eV": [13.1, 14.3]}, "for_a_vacancy_and_an_interstitial": {"eV": 13.7, "between_eV": [13.1, 14.3]}, "about": "Each is the middle of the two kicks that it lies between. The second needs an empty site: one that is left over when as many sites as possible are each given an atom of their own, within 0.8 of their shortest bond, or 0.65 for an atom of another element that has a nearer site. The second is usually sought up to three times the first, or 153 eV. The first also counts switched bonds and swapped atoms, if they cost over 0.5 eV. Either counts damage among any of the crystal's elements, and not only the struck one."}, "kicks_tried_in_r²SCAN": [{"kick_eV": 6.91, "outcome": "no damage: the crystal healed", "farthest_move_of_the_struck_atom_Å": 2.24, "most_kinetic_energy_of_another_atom_eV": 0.6, "fs": 341, "steps": 54, "drift_in_energy_as_percent_of_the_kick": -0.1}, {"kick_eV": 8.29, "outcome": "no damage: the crystal healed", "farthest_move_of_the_struck_atom_Å": 2.55, "most_kinetic_energy_of_another_atom_eV": 0.7, "fs": 356, "steps": 58, "drift_in_energy_as_percent_of_the_kick": 0.0}, {"kick_eV": 9.95, "outcome": "no damage: the crystal healed", "farthest_move_of_the_struck_atom_Å": 2.85, "most_kinetic_energy_of_another_atom_eV": 0.8, "fs": 432, "steps": 71, "drift_in_energy_as_percent_of_the_kick": -0.1}, {"kick_eV": 11.9, "outcome": "no damage: the crystal healed", "farthest_move_of_the_struck_atom_Å": 3.12, "most_kinetic_energy_of_another_atom_eV": 1.1, "fs": 585, "steps": 97, "drift_in_energy_as_percent_of_the_kick": -0.3}, {"kick_eV": 13.1, "outcome": "no damage: the crystal healed", "farthest_move_of_the_struck_atom_Å": 3.94, "most_kinetic_energy_of_another_atom_eV": 1.8, "fs": 1602, "steps": 230, "drift_in_energy_as_percent_of_the_kick": -0.7}, {"kick_eV": 14.3, "outcome": "damage (empty sites: 1 Te; atoms between sites or sharing one: 1 Sb and 2 Te)", "farthest_move_of_the_struck_atom_Å": 5.23, "most_kinetic_energy_of_another_atom_eV": 2.7, "stored_energy_eV": 4.22, "fs": 2219, "steps": 315, "drift_in_energy_as_percent_of_the_kick": -1.3}], "course_of_the_weakest_damaging_kick_in_r²SCAN": {"kick_eV": 14.3, "columns": ["fs", "the struck atom's distance from its site, Å", "its kinetic energy, eV", "the cell's potential energy, eV"], "rows": [[7.62, 0.35, 14.03, 0.26], [12.52, 0.58, 13.59, 0.71], [17.51, 0.8, 12.91, 1.38], [25.29, 1.14, 11.49, 2.74], [36.51, 1.58, 9.28, 4.62], [52.4, 2.13, 7.03, 5.83], [79.47, 2.88, 3.57, 7.68], [116.29, 3.34, 0.14, 7.99], [178.96, 3.52, 0.8, 9.47], [261.46, 3.93, 0.23, 10.26], [396.46, 4.42, 0.63, 9.5], [591.46, 4.61, 0.26, 8.86], [883.96, 4.58, 0.01, 7.73], [1326.46, 4.53, 0.05, 6.71], [1978.96, 4.75, 0.07, 5.52]], "highest_potential_energy": {"eV": 10.58, "as_percent_of_the_kick": 74, "fs": 246.5, "the_struck_atom's_distance_from_its_site_Å": 3.89}, "most_kinetic_energy_of_another_atom": {"element": "Sb", "eV": 2.67, "fs": 121.8}, "closest_approaches_Å": {"Sb–Sb": 2.84, "Sb–Te": 2.34, "Te–Te": 2.42}, "error_of_the_PAW_files_for_two_free_atoms_that_close_as_percent_of_the_kick": {"Sb–Te": 0.0}}, "what_it_leaves_in_r²SCAN": {"kick_eV": 14.3, "the_struck_atom_ends": "between sites, 4.6 Å from its start", "empty_sites": [{"element": "Te", "from_the_struck_atom's_site_Å": 0.0}], "atoms_out_of_place": 3, "those_atoms": [{"atom": "the struck Te (number 2)", "moved_Å": 4.63, "nearest_site": "Sb", "from_that_site_Å": 1.08, "from_the_nearest_empty_site_or_its_periodic_image_Å": 4.63, "neighbours_Å": [["Sb", 2.76], ["Te", 2.82], ["Te", 3.26], ["Sb", 3.45]]}, {"atom": "another Sb (number 120)", "moved_Å": 2.39, "nearest_site": "Te", "from_that_site_Å": 1.91, "from_the_nearest_empty_site_or_its_periodic_image_Å": 7.36, "shares_that_site_with_number": 129, "neighbours_Å": [["Te", 2.76], ["Sb", 2.96], ["Te", 2.96], ["Te", 2.99], ["Te", 3.23]]}, {"atom": "another Te (number 129)", "moved_Å": 1.18, "nearest_site": "Te", "from_that_site_Å": 1.18, "from_the_nearest_empty_site_or_its_periodic_image_Å": 8.24, "shares_that_site_with_number": 120, "neighbours_Å": [["Sb", 2.94], ["Sb", 2.96], ["Sb", 2.96], ["Te", 3.26], ["Te", 3.32]]}], "atoms_that_took_a_like_atom's_site": 0, "stored_energy_eV": 4.22, "stored_as_percent_of_the_kick": 29}, "energies_by_method": {"about": "Single points in VASP, without spin, on the r²SCAN structures from the kick of 14.3 eV, each less the perfect cell's energy in the same method. They show how far the methods agree on the energies behind the threshold, and aren't thresholds themselves.", "potential_energy_of_its_highest_frame": {"r²SCAN": {"eV": 10.58}, "PBEsol": {"eV": 9.22, "percent_over_r²SCAN": -12.8}, "RPBE": {"eV": 9.85, "percent_over_r²SCAN": -6.9}, "HSE06": {"eV": 10.14, "percent_over_r²SCAN": -4.2}, "with_other_settings": {"r²SCAN on four k-points": {"eV": 10.54, "percent_over_r²SCAN": -0.4}}, "the_methods_agree_on_its_sign": true}, "energy_stored_in_the_relaxed_damage": {"r²SCAN": {"eV": 4.22}, "PBEsol": {"eV": 3.92, "percent_over_r²SCAN": -7.0}, "RPBE": {"eV": 4.22, "percent_over_r²SCAN": -0.1}, "HSE06": {"eV": 3.57, "percent_over_r²SCAN": -15.5}, "with_other_settings": {"r²SCAN on four k-points": {"eV": 4.16, "percent_over_r²SCAN": -1.4}}, "the_methods_agree_on_its_sign": true}, "spin": "In r²SCAN, a start from parallel moments on the atoms around the damage finds no lower state with spin."}, "projectiles_from_r²SCAN's_threshold_for_any_damage": {"about": "The least energy with which each could hand a free atom of this element 13.7 eV, in one head-on collision. These aren't a real ion's thresholds: it loses energy on its way in and pushes on several atoms at once, but in a compound can hand on more by way of another element's atom.", "ions_eV": {"H": 440.0, "He": 116.0, "B": 47.6, "F": 30.4, "Ar": 18.9, "As": 14.7, "Xe": 13.7}, "electron_keV": 526.0}, "structures": {"about": "Lengths are in Å, positions are Cartesian, and atoms are counted from 0.", "primitive_cell": {"symbols": ["Sb", "Sb", "Te", "Te", "Te"], "cell": [[2.1429, 1.2372, 10.3616], [-2.1429, 1.2372, 10.3616], [0.0, -2.4744, 10.3616]], "positions": [[0.0, 0.0, 12.3389], [0.0, 0.0, 18.7458], [0.0, 0.0, 0.0], [0.0, 0.0, 6.6796], [0.0, 0.0, 24.4051]]}, "struck_atom_of_the_primitive_cell": 2, "supercell_in_primitive_vectors": [[-4, 1, 2], [0, 3, -4], [0, -4, 3]], "struck_atom_of_the_supercell": {"number": 2, "starts_at": [-2.142, -13.61, -20.718]}, "supercell_after_the_kick_of_14.3_eV": {"symbols": ["Sb", "Sb", "Te", "Te", "Te", "Sb", "Sb", "Te", "Te", "Te", "Sb", "Sb", "Te", "Te", "Te", "Sb", "Sb", "Te", "Te", "Te", "Sb", "Sb", "Te", "Te", "Te", "Sb", "Sb", "Te", "Te", "Te", "Sb", "Sb", "Te", "Te", "Te", "Sb", "Sb", "Te", "Te", "Te", "Sb", "Sb", "Te", "Te", "Te", "Sb", "Sb", "Te", "Te", "Te", "Sb", "Sb", "Te", "Te", "Te", "Sb", "Sb", "Te", "Te", "Te", "Sb", "Sb", "Te", "Te", "Te", "Sb", "Sb", "Te", "Te", "Te", "Sb", "Sb", "Te", "Te", "Te", "Sb", "Sb", "Te", "Te", "Te", "Sb", "Sb", "Te", "Te", "Te", "Sb", "Sb", "Te", "Te", "Te", "Sb", "Sb", "Te", "Te", "Te", "Sb", "Sb", "Te", "Te", "Te", "Sb", "Sb", "Te", "Te", "Te", "Sb", "Sb", "Te", "Te", "Te", "Sb", "Sb", "Te", "Te", "Te", "Sb", "Sb", "Te", "Te", "Te", "Sb", "Sb", "Te", "Te", "Te", "Sb", "Sb", "Te", "Te", "Te", "Sb", "Sb", "Te", "Te", "Te", "Sb", "Sb", "Te", "Te", "Te"], "cell": [[-10.7144, -8.6604, -10.3616], [-6.4286, 13.6091, -10.3616], [8.5715, -12.3719, -10.3616]], "positions": [[-2.17, -13.56, -8.43], [-2.17, -13.7, -2.14], [-1.74, -17.61, -18.42], [-2.18, -13.53, -13.99], [-1.99, -13.48, 3.86], [-4.39, -9.93, -8.42], [-4.18, -9.95, -1.83], [-4.19, -10.01, -20.61], [-4.33, -9.84, -14.02], [-4.24, -10.02, 3.65], [-6.4, -6.11, -8.51], [-6.39, -6.22, -1.92], [-6.42, -6.21, -20.66], [-6.41, -6.18, -14.13], [-6.4, -6.21, 3.66], [-6.44, -8.69, 1.94], [-6.49, -8.62, 8.44], [-6.5, -8.6, -10.41], [-6.33, -8.82, -3.43], [-6.39, -8.56, 13.9], [-8.53, -2.28, -8.09], [-8.56, -2.47, -1.97], [-8.57, -2.48, -20.73], [-8.53, -2.47, -14.26], [-8.54, -2.43, 3.64], [-8.55, -4.93, 2.0], [-8.58, -5.0, 8.23], [-8.47, -4.86, -10.72], [-8.57, -4.99, -3.63], [-8.64, -4.9, 14.04], [-10.61, 1.22, -8.29], [-10.76, 1.36, -1.91], [-10.73, 1.24, -20.75], [-10.67, 1.24, -14.11], [-10.74, 1.27, 3.62], [-2.09, -6.14, -8.38], [-2.08, -6.17, -2.0], [-2.12, -6.25, -20.72], [-2.17, -6.19, -14.1], [-2.15, -6.21, 3.64], [-2.07, -8.68, 1.92], [-2.14, -8.58, 8.3], [-2.17, -8.6, -10.42], [-2.14, -8.72, -3.64], [-2.13, -8.66, 14.01], [-4.3, -2.42, -8.4], [-4.25, -2.51, -2.05], [-4.29, -2.47, -20.75], [-4.14, -2.38, -14.17], [-4.32, -2.55, 3.6], [-4.27, -4.98, 1.95], [-4.31, -4.95, 8.23], [-4.27, -4.89, -10.42], [-4.31, -5.0, -3.69], [-4.29, -5.0, 14.1], [-6.34, 1.25, -8.38], [-6.46, 1.27, -2.07], [-6.43, 1.25, -20.76], [-6.5, 1.15, -13.96], [-6.46, 1.29, 3.55], [-6.49, -1.22, 1.89], [-6.38, -1.32, 8.47], [-6.51, -1.29, -10.2], [-6.44, -1.25, -3.71], [-6.37, -1.27, 14.09], [-8.61, 2.52, 1.95], [-8.54, 2.5, 8.4], [-8.5, 2.35, -10.25], [-8.62, 2.53, -3.7], [-8.53, 2.51, 14.04], [2.19, -8.66, 2.01], [2.21, -8.72, 8.38], [2.13, -8.64, -10.44], [2.14, -8.7, -3.64], [2.21, -8.63, 13.99], [0.0, -2.5, -8.27], [-0.01, -2.33, -1.93], [0.0, -2.5, -20.78], [0.08, -2.49, -14.01], [-0.11, -2.56, 3.73], [0.01, -4.93, 1.96], [0.04, -5.07, 8.43], [0.05, -4.91, -10.39], [0.0, -4.95, -3.65], [-0.01, -5.01, 14.07], [-2.12, 1.22, -8.36], [-2.19, 1.32, -1.98], [-2.14, 1.25, -20.8], [-2.2, 1.15, -13.92], [-2.7, 0.97, 3.76], [-2.3, -1.26, 1.95], [-2.14, -1.34, 8.5], [-2.16, -1.3, -10.3], [-2.15, -1.25, -3.72], [-2.14, -1.26, 14.11], [-4.29, 2.49, 1.79], [-4.3, 2.47, 8.4], [-4.26, 2.45, -10.32], [-4.33, 2.5, -3.75], [-4.26, 2.47, 14.06], [-6.43, 6.23, 1.85], [-6.44, 6.33, 8.48], [-6.43, 6.16, -10.36], [-6.46, 6.25, -3.74], [-6.44, 6.21, 14.04], [6.44, -8.65, 1.96], [6.46, -8.65, 8.2], [6.42, -8.61, -10.56], [6.41, -8.73, -3.67], [6.39, -8.22, 14.65], [4.27, -4.91, 2.0], [4.39, -5.06, 8.24], [4.37, -4.99, -10.32], [4.25, -4.94, -3.65], [4.23, -4.84, 14.22], [1.69, -0.7, 2.33], [2.24, -1.35, 8.65], [2.13, -1.28, -10.26], [2.12, -1.25, -3.73], [2.15, -1.25, 14.06], [0.27, 1.27, 4.02], [-0.01, 2.46, 8.44], [0.0, 2.44, -10.32], [-0.03, 2.59, -3.74], [0.02, 2.49, 14.04], [-0.02, -0.02, 12.37], [0.01, 0.06, 18.73], [-0.04, 0.14, -0.13], [0.06, -0.18, 6.91], [1.07, -0.16, 24.87], [-2.09, 6.34, 2.33], [-2.17, 6.18, 8.41], [-2.13, 6.16, -10.38], [-2.2, 6.19, -3.85], [-2.13, 6.2, 14.0], [-4.3, 9.9, 2.04], [-4.35, 9.94, 8.34], [-4.3, 9.97, -10.36], [-4.11, 9.84, -3.57], [-4.29, 9.84, 13.97]]}}, "run_times": ["r²SCAN+rVV10 relaxation of the crystal's own cell in VASP (5 atoms): 5,179 s on 16 vCPUs (AMD EPYC).", "r²SCAN relaxation in VASP (140 atoms): 598 s on 32 vCPUs (AMD EPYC).", "a leg of a r²SCAN trajectory in VASP, 14 runs (140 atoms): 367 to 3,739 s each on 32 vCPUs (AMD EPYC, Intel Xeon).", "r²SCAN relaxation after a trajectory, in VASP (140 atoms): 1,014 s on 32 vCPUs (AMD EPYC).", "single points in VASP (r²SCAN, PBEsol, RPBE), 3 runs (140 atoms): 188 to 495 s each on 32 vCPUs (AMD EPYC, Intel Xeon).", "single point in VASP (r²SCAN), 4 runs (140 atoms): 235 to 674 s each on 32 vCPUs (AMD EPYC, Intel Xeon).", "single points in VASP (r²SCAN, HSE06), 3 runs (140 atoms): 3,672 to 4,995 s each on 32 vCPUs (AMD EPYC, Intel Xeon).", "r²SCAN single point in VASP, with Bader's charges by critic2 (140 atoms): 302 s on 32 vCPUs (Intel Xeon)."]}